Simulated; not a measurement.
{"formula": "LaVSn", "space_group": "P4/nmm", "property": "Mössbauer parameters", "of": {"nucleus": "119Sn"}, "method": {"name": "r²SCAN", "program": "dft", "known_error": "In our tests its isomer shifts missed 27 measured ones by 0.12 mm/s on average, and its splittings were typically a quarter off, and too large for tin(II)."}, "notes": ["The parameters are for atoms at rest. Velocities are for the γ ray of 23.87 keV. The splitting has the sign of eQVzz, for the excited level's tabulated quadrupole moment Q of −132 mb (Stone, IAEA, INDC(NDS)-0833, 2021).", "The hyperfine field rests on the calculated magnetic order, leaves out its orbital and dipolar parts, and isn't given as a value. At Sb in Pd₂MnSb it was 15% too large (Phys. Rev. C 13, OSTI 7362589).", "The isomer shift is against CaSnO₃ or SnO₂, from the density at the nucleus by a straight line that is fitted to the measured shifts of 27 sites. How well it ranks similar crystals hasn't been tested.", "Spin–orbit coupling is left out, which can move the gradients at and beside Sn. In our tests it moved some heavy elements' by next to nothing, and Bi's in Bi₂Se₃ by over half.", "The gradients are those of the magnetic state, whose order, uneven filling of the orbitals or slight distortion can give a site a gradient or an asymmetry that the structure's symmetry forbids.", "The remaining notes are on the crystal's structure and ground state.", "r²SCAN can give a metal moments that are too large, or that the real one lacks, and can choose the wrong order.", "r²SCAN's large moments on V made several metals' volumes over 5% too large in our tests."], "caution": "The crystal's structure or ground state is in some doubt; see the notes after the results.", "values": {"sites": {"Sn": {"isomer_shift_mm_per_s": 1.73, "quadrupole_splitting_mm_per_s": -0.17, "Vzz_1e21_V_per_m2": 2.08, "asymmetry": 0, "Vzz_axis": "along c", "contact_hyperfine_field_T": null}}}, "structure": {"origin_choice": 2, "cell": {"a": 4.729, "c": 7.343}, "sites": [["La", "2c", 0.25, 0.25, 0.3049], ["V", "2a", 0.75, 0.25, 0], ["Sn", "2c", 0.25, 0.25, 0.7793]], "relaxed_in": "r²SCAN", "starting_structure": "a guess, made by putting other elements into a known structure and scaling its cell"}, "ground_state": {"method": "r²SCAN", "program": "dft", "energy_above_hull_meV_per_atom": 121, "magnetic_order": "antiferromagnetic"}, "notes_on_the_results": {"notes": ["At Sn the calculation gives a contact hyperfine field of size 32.2 T.", "By Löwdin's projections, Sn's valence shell holds 1.40 s and 3.37 p electrons, of which the p orbital along the axis of Vzz holds 1.14 electrons, and the two across it 1.11 each on average. These counts move charge from anions to cations, so they compare only between sites with like neighbours, and to about 0.03 electron. In our tests an imbalance of under 0.2 electron followed the gradient poorly. In a few test crystals an s electron was worth about +3.6 mm/s of shift, and a p electron −0.4.", "The remaining notes are on the crystal's structure and ground state.", "The crystal's relaxation moved far from the starting structure."]}, "run_times": {"this_property": ["r²SCAN single point with electric field gradients, 2 runs (12 atoms, spin-polarised): 19 s (288 k-points) and 22 s (588 k-points) on 16 vCPUs (AMD EPYC).", "r²SCAN single point (12 atoms, 288 k-points, spin-polarised): 31 s on 16 vCPUs (AMD EPYC).", "Together these used 19 vCPU-minutes."]}}